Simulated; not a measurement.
{"series": "On surfaces of AlF₃, a metal atom takes 2 H in exchange for the surface's halide", "what_changes": "the face or the site", "about": "These values are gathered from the members' own records, and the series may have further members that aren't given here. A pair of members is compared in the methods that have both. The methods disagree on it if two put it in opposite orders, each by more than any stated margin, and it's otherwise too close to tell if one is within that margin. Signs are counted likewise. A percentage is null where the mean size is within the margin. Agreement between methods doesn't show that they're right.", "quantities": [{"quantity": "the energy to take up the last ligand from its acid, in eV", "methods_and_checks": ["A model of a step in thermal atomic layer etching. Materials and reagents are varied systematically, so this pair needn't be a known or workable etch. Each value is the energy of its equation's right side less the left, so a large positive one is a very unfavourable step. What isn't in square brackets is a gas. Each gas is the one written molecule, though some would condense or form dimers, as those of Al and Ga do strongly. Plane-wave PAW DFT, with no zero-point terms. Learned potentials proposed the structures, r²SCAN+rVV10 converged them, and any other method is a single point on those. RPBE has no dispersion term, so can put a state that dispersion binds, as it does a large adsorbed molecule, far too high. This sort missed our check against the temperatures at which chlorosilanes and TiCl₄ begin to etch fluoride powders, which tests only an order. Over 17 cases, the energy of an atom's whole removal from one flat face in r²SCAN+rVV10 put 28 of 38 like pairs (74%) in the measured order, where the mark was 75% and chance gives 50%. Those cases rest on seven slabs, and no other ligand or sort of surface was tested. With two or more ligands on the atom, one search alone can miss a far lower form. "], "members": [{"member": "amorphous AlF₃", "note": "[Al with 1 H] + H₂ → [Al with 2 H] + HF. Its own record lists a doubt.", "r²SCAN+rVV10": 2.29, "HSE06-D3(BJ)": 2.02, "rev-vdW-DF2": 2.08, "RPBE": 1.8, "ωB97M-V": 2.2}, {"member": "α-AlF₃(01-12) at its fivefold site", "note": "[Al with 1 H] + H₂ → [Al with 2 H] + HF. With 2 H, a form with a ligand on a neighbouring atom may lie lower. With 2 H, 1 H lies under the surface, and no way there was calculated. So that state's energy isn't that of binding on top. By a learned potential, the surface with 1 H on its Al atom and 1 F fewer is metastable by about 0.5 eV.", "r²SCAN+rVV10": 2.35, "HSE06-D3(BJ)": 2.06, "rev-vdW-DF2": 2.14, "RPBE": 1.87, "ωB97M-V": 2.25}, {"member": "α-AlF₃(01-12) at its sixfold site", "note": "[Al with 1 H] + H₂ → [Al with 2 H] + HF. With 2 H, a form with a ligand on a neighbouring atom may lie lower.", "r²SCAN+rVV10": 2.36, "HSE06-D3(BJ)": 2.08, "rev-vdW-DF2": 2.13, "RPBE": 1.84, "ωB97M-V": 2.26}, {"member": "α-AlF₃(01-12) with one added AlF₃ unit", "note": "[Al with 1 H] + H₂ → [Al with 2 H] + HF. By a learned potential, the surface with 2 H on its Al atom and 2 F fewer is metastable by about 0.2 eV.", "r²SCAN+rVV10": 2.33, "HSE06-D3(BJ)": 2.07, "rev-vdW-DF2": 2.13, "RPBE": 1.87, "ωB97M-V": 2.24}, {"member": "α-AlF₃(11-20)", "note": "[Al with 1 H] + H₂ → [Al with 2 H] + HF.", "r²SCAN+rVV10": 2.38, "HSE06-D3(BJ)": 2.11, "rev-vdW-DF2": 2.16, "RPBE": 1.86, "ωB97M-V": 2.3}], "agreement": {"margin": 0.03, "all methods but RPBE": {"on_each_member's_sign": {"agree": 5, "disagree": 0}, "on_each_pair's_order": {"agree": 4, "disagree": 0, "too_close_to_tell": 6}}, "all methods": {"on_each_member's_sign": {"agree": 5, "disagree": 0}, "on_each_pair's_order": {"agree": 4, "disagree": 0, "too_close_to_tell": 6}}, "HSE06-D3(BJ) against r²SCAN+rVV10": {"on_each_member's_sign": {"agree": 5, "disagree": 0}, "on_each_pair's_order": {"agree": 5, "disagree": 0, "too_close_to_tell": 5}, "mean_difference": -0.274, "mean_absolute_difference_as_percent_of_the_mean_size": 11.7, "mean_absolute_difference_in_changes_between_members_as_percent_of_their_mean_size": 33.3}, "rev-vdW-DF2 against r²SCAN+rVV10": {"on_each_member's_sign": {"agree": 5, "disagree": 0}, "on_each_pair's_order": {"agree": 4, "disagree": 0, "too_close_to_tell": 6}, "mean_difference": -0.214, "mean_absolute_difference_as_percent_of_the_mean_size": 9.1, "mean_absolute_difference_in_changes_between_members_as_percent_of_their_mean_size": 33.3}, "ωB97M-V against r²SCAN+rVV10": {"on_each_member's_sign": {"agree": 5, "disagree": 0}, "on_each_pair's_order": {"agree": 5, "disagree": 0, "too_close_to_tell": 5}, "mean_difference": -0.092, "mean_absolute_difference_as_percent_of_the_mean_size": 3.9, "mean_absolute_difference_in_changes_between_members_as_percent_of_their_mean_size": 23.8}, "RPBE against r²SCAN+rVV10": {"on_each_member's_sign": {"agree": 5, "disagree": 0}, "on_each_pair's_order": {"agree": 4, "disagree": 0, "too_close_to_tell": 6}, "mean_difference": -0.494, "mean_absolute_difference_as_percent_of_the_mean_size": 21.1, "mean_absolute_difference_in_changes_between_members_as_percent_of_their_mean_size": 76.2}}}, {"quantity": "the energy for the atom to leave with its ligands, in eV", "methods_and_checks": ["A model of a step in thermal atomic layer etching. Materials and reagents are varied systematically, so this pair needn't be a known or workable etch. Each value is the energy of its equation's right side less the left, so a large positive one is a very unfavourable step. What isn't in square brackets is a gas. Each gas is the one written molecule, though some would condense or form dimers, as those of Al and Ga do strongly. Plane-wave PAW DFT, with no zero-point terms. Learned potentials proposed the structures, r²SCAN+rVV10 converged them, and any other method is a single point on those. RPBE has no dispersion term, so can put a state that dispersion binds, as it does a large adsorbed molecule, far too high. This sort missed our check against the temperatures at which chlorosilanes and TiCl₄ begin to etch fluoride powders, which tests only an order. Over 17 cases, the energy of an atom's whole removal from one flat face in r²SCAN+rVV10 put 28 of 38 like pairs (74%) in the measured order, where the mark was 75% and chance gives 50%. Those cases rest on seven slabs, and no other ligand or sort of surface was tested. With two or more ligands on the atom, one search alone can miss a far lower form. "], "members": [{"member": "amorphous AlF₃", "note": "[Al with 2 H] → [vacancy] + AlH₂F. Its own record lists a doubt.", "r²SCAN+rVV10": 3.76, "HSE06-D3(BJ)": 3.41, "rev-vdW-DF2": 3.23, "RPBE": 2.18, "ωB97M-V": 3.57}, {"member": "α-AlF₃(01-12) at its fivefold site", "note": "[Al with 2 H] → [vacancy] + AlH₂F. With 2 H, a form with a ligand on a neighbouring atom may lie lower. With 2 H, 1 H lies under the surface, and no way there was calculated. So that state's energy isn't that of binding on top. In r²SCAN+rVV10 the vacancy can heal by 0.7 eV.", "r²SCAN+rVV10": 4.42, "HSE06-D3(BJ)": 4.18, "rev-vdW-DF2": 3.76, "RPBE": 2.61, "ωB97M-V": 4.19}, {"member": "α-AlF₃(01-12) at its sixfold site", "note": "[Al with 2 H] → [vacancy] + AlH₂F. With 2 H, a form with a ligand on a neighbouring atom may lie lower. In r²SCAN+rVV10 the vacancy can heal by 0.8 eV.", "r²SCAN+rVV10": 4.89, "HSE06-D3(BJ)": 4.57, "rev-vdW-DF2": 4.15, "RPBE": 2.9, "ωB97M-V": 4.67}, {"member": "α-AlF₃(01-12) with one added AlF₃ unit", "note": "[Al with 2 H] → [vacancy] + AlH₂F. By a learned potential, the surface with 2 H on its Al atom and 2 F fewer is metastable by about 0.2 eV.", "r²SCAN+rVV10": 2.89, "HSE06-D3(BJ)": 2.68, "rev-vdW-DF2": 2.4, "RPBE": 1.55, "ωB97M-V": 2.71}, {"member": "α-AlF₃(11-20)", "note": "[Al with 2 H] → [vacancy] + AlH₂F. In r²SCAN+rVV10 the vacancy can heal by 0.9 eV.", "r²SCAN+rVV10": 3.59, "HSE06-D3(BJ)": 3.35, "rev-vdW-DF2": 3.02, "RPBE": 1.95, "ωB97M-V": 3.37}], "agreement": {"margin": 0.03, "all methods but RPBE": {"on_each_member's_sign": {"agree": 5, "disagree": 0}, "on_each_pair's_order": {"agree": 10, "disagree": 0}}, "all methods": {"on_each_member's_sign": {"agree": 5, "disagree": 0}, "on_each_pair's_order": {"agree": 10, "disagree": 0}}, "HSE06-D3(BJ) against r²SCAN+rVV10": {"on_each_member's_sign": {"agree": 5, "disagree": 0}, "on_each_pair's_order": {"agree": 10, "disagree": 0}, "mean_difference": -0.272, "mean_absolute_difference_as_percent_of_the_mean_size": 7.0, "mean_absolute_difference_in_changes_between_members_as_percent_of_their_mean_size": 7.5}, "rev-vdW-DF2 against r²SCAN+rVV10": {"on_each_member's_sign": {"agree": 5, "disagree": 0}, "on_each_pair's_order": {"agree": 10, "disagree": 0}, "mean_difference": -0.598, "mean_absolute_difference_as_percent_of_the_mean_size": 15.3, "mean_absolute_difference_in_changes_between_members_as_percent_of_their_mean_size": 13.0}, "ωB97M-V against r²SCAN+rVV10": {"on_each_member's_sign": {"agree": 5, "disagree": 0}, "on_each_pair's_order": {"agree": 10, "disagree": 0}, "mean_difference": -0.208, "mean_absolute_difference_as_percent_of_the_mean_size": 5.3, "mean_absolute_difference_in_changes_between_members_as_percent_of_their_mean_size": 2.7}, "RPBE against r²SCAN+rVV10": {"on_each_member's_sign": {"agree": 5, "disagree": 0}, "on_each_pair's_order": {"agree": 10, "disagree": 0}, "mean_difference": -1.67, "mean_absolute_difference_as_percent_of_the_mean_size": 42.8, "mean_absolute_difference_in_changes_between_members_as_percent_of_their_mean_size": 31.7}}}, {"quantity": "the energy of the whole removal from this site, in eV", "methods_and_checks": ["A model of a step in thermal atomic layer etching. Materials and reagents are varied systematically, so this pair needn't be a known or workable etch. Each value is the energy of its equation's right side less the left, so a large positive one is a very unfavourable step. What isn't in square brackets is a gas. Each gas is the one written molecule, though some would condense or form dimers, as those of Al and Ga do strongly. Plane-wave PAW DFT, with no zero-point terms. Learned potentials proposed the structures, r²SCAN+rVV10 converged them, and any other method is a single point on those. RPBE has no dispersion term, so can put a state that dispersion binds, as it does a large adsorbed molecule, far too high. This sort missed our check against the temperatures at which chlorosilanes and TiCl₄ begin to etch fluoride powders, which tests only an order. Over 17 cases, the energy of an atom's whole removal from one flat face in r²SCAN+rVV10 put 28 of 38 like pairs (74%) in the measured order, where the mark was 75% and chance gives 50%. Those cases rest on seven slabs, and no other ligand or sort of surface was tested. With two or more ligands on the atom, one search alone can miss a far lower form. "], "members": [{"member": "amorphous AlF₃", "note": "[surface] + 2 H₂ → [vacancy] + AlH₂F + 2 HF. Its own record lists a doubt.", "r²SCAN+rVV10": 7.86, "HSE06-D3(BJ)": 7.04, "rev-vdW-DF2": 6.97, "RPBE": 5.52, "ωB97M-V": 7.46}, {"member": "α-AlF₃(01-12) at its fivefold site", "note": "[surface] + 2 H₂ → [vacancy] + AlH₂F + 2 HF. In r²SCAN+rVV10 the vacancy can heal by 0.7 eV.", "r²SCAN+rVV10": 9.16, "HSE06-D3(BJ)": 8.34, "rev-vdW-DF2": 8.04, "RPBE": 6.32, "ωB97M-V": 8.72}, {"member": "α-AlF₃(01-12) at its sixfold site", "note": "[surface] + 2 H₂ → [vacancy] + AlH₂F + 2 HF. In r²SCAN+rVV10 the vacancy can heal by 0.8 eV.", "r²SCAN+rVV10": 9.23, "HSE06-D3(BJ)": 8.41, "rev-vdW-DF2": 8.1, "RPBE": 6.41, "ωB97M-V": 8.78}, {"member": "α-AlF₃(01-12) with one added AlF₃ unit", "note": "[surface] + 2 H₂ → [vacancy] + AlH₂F + 2 HF.", "r²SCAN+rVV10": 6.98, "HSE06-D3(BJ)": 6.3, "rev-vdW-DF2": 6.14, "RPBE": 4.9, "ωB97M-V": 6.58}, {"member": "α-AlF₃(11-20)", "note": "[surface] + 2 H₂ → [vacancy] + AlH₂F + 2 HF. In r²SCAN+rVV10 the vacancy can heal by 0.9 eV.", "r²SCAN+rVV10": 7.75, "HSE06-D3(BJ)": 7.02, "rev-vdW-DF2": 6.81, "RPBE": 5.32, "ωB97M-V": 7.32}], "agreement": {"margin": 0.03, "all methods but RPBE": {"on_each_member's_sign": {"agree": 5, "disagree": 0}, "on_each_pair's_order": {"agree": 9, "disagree": 0, "too_close_to_tell": 1}}, "all methods": {"on_each_member's_sign": {"agree": 5, "disagree": 0}, "on_each_pair's_order": {"agree": 9, "disagree": 0, "too_close_to_tell": 1}}, "HSE06-D3(BJ) against r²SCAN+rVV10": {"on_each_member's_sign": {"agree": 5, "disagree": 0}, "on_each_pair's_order": {"agree": 9, "disagree": 0, "too_close_to_tell": 1}, "mean_difference": -0.774, "mean_absolute_difference_as_percent_of_the_mean_size": 9.4, "mean_absolute_difference_in_changes_between_members_as_percent_of_their_mean_size": 6.3}, "rev-vdW-DF2 against r²SCAN+rVV10": {"on_each_member's_sign": {"agree": 5, "disagree": 0}, "on_each_pair's_order": {"agree": 10, "disagree": 0}, "mean_difference": -0.984, "mean_absolute_difference_as_percent_of_the_mean_size": 12.0, "mean_absolute_difference_in_changes_between_members_as_percent_of_their_mean_size": 13.7}, "ωB97M-V against r²SCAN+rVV10": {"on_each_member's_sign": {"agree": 5, "disagree": 0}, "on_each_pair's_order": {"agree": 10, "disagree": 0}, "mean_difference": -0.424, "mean_absolute_difference_as_percent_of_the_mean_size": 5.2, "mean_absolute_difference_in_changes_between_members_as_percent_of_their_mean_size": 2.4}, "RPBE against r²SCAN+rVV10": {"on_each_member's_sign": {"agree": 5, "disagree": 0}, "on_each_pair's_order": {"agree": 10, "disagree": 0}, "mean_difference": -2.5, "mean_absolute_difference_as_percent_of_the_mean_size": 30.5, "mean_absolute_difference_in_changes_between_members_as_percent_of_their_mean_size": 33.8}}}, {"quantity": "the energy to take up the last ligand from another reagent, in eV", "methods_and_checks": ["A model of a step in thermal atomic layer etching. Materials and reagents are varied systematically, so this pair needn't be a known or workable etch. Each value is the energy of its equation's right side less the left, so a large positive one is a very unfavourable step. What isn't in square brackets is a gas. Each gas is the one written molecule, though some would condense or form dimers, as those of Al and Ga do strongly. Plane-wave PAW DFT, with no zero-point terms. Learned potentials proposed the structures, r²SCAN+rVV10 converged them, and any other method is a single point on those. RPBE has no dispersion term, so can put a state that dispersion binds, as it does a large adsorbed molecule, far too high. This sort missed our check against the temperatures at which chlorosilanes and TiCl₄ begin to etch fluoride powders, which tests only an order. Over 17 cases, the energy of an atom's whole removal from one flat face in r²SCAN+rVV10 put 28 of 38 like pairs (74%) in the measured order, where the mark was 75% and chance gives 50%. Those cases rest on seven slabs, and no other ligand or sort of surface was tested. With two or more ligands on the atom, one search alone can miss a far lower form. "], "members": [{"member": "amorphous AlF₃", "note": "[Al with 1 H] + SiH₄ → [Al with 2 H] + SiH₃F. Its own record lists a doubt.", "r²SCAN+rVV10": 1.13, "HSE06-D3(BJ)": 1.02, "rev-vdW-DF2": 0.98, "RPBE": 0.82, "ωB97M-V": 1.1}, {"member": "α-AlF₃(01-12) at its fivefold site", "note": "[Al with 1 H] + SiH₄ → [Al with 2 H] + SiH₃F. With 2 H, a form with a ligand on a neighbouring atom may lie lower. With 2 H, 1 H lies under the surface, and no way there was calculated. So that state's energy isn't that of binding on top. By a learned potential, the surface with 1 H on its Al atom and 1 F fewer is metastable by about 0.5 eV.", "r²SCAN+rVV10": 1.19, "HSE06-D3(BJ)": 1.06, "rev-vdW-DF2": 1.04, "RPBE": 0.9, "ωB97M-V": 1.15}, {"member": "α-AlF₃(01-12) at its sixfold site", "note": "[Al with 1 H] + SiH₄ → [Al with 2 H] + SiH₃F. With 2 H, a form with a ligand on a neighbouring atom may lie lower.", "r²SCAN+rVV10": 1.2, "HSE06-D3(BJ)": 1.08, "rev-vdW-DF2": 1.03, "RPBE": 0.87, "ωB97M-V": 1.15}, {"member": "α-AlF₃(01-12) with one added AlF₃ unit", "note": "[Al with 1 H] + SiH₄ → [Al with 2 H] + SiH₃F. By a learned potential, the surface with 2 H on its Al atom and 2 F fewer is metastable by about 0.2 eV.", "r²SCAN+rVV10": 1.18, "HSE06-D3(BJ)": 1.07, "rev-vdW-DF2": 1.03, "RPBE": 0.9, "ωB97M-V": 1.14}, {"member": "α-AlF₃(11-20)", "note": "[Al with 1 H] + SiH₄ → [Al with 2 H] + SiH₃F.", "r²SCAN+rVV10": 1.23, "HSE06-D3(BJ)": 1.11, "rev-vdW-DF2": 1.06, "RPBE": 0.89, "ωB97M-V": 1.2}], "agreement": {"margin": 0.03, "all methods but RPBE": {"on_each_member's_sign": {"agree": 5, "disagree": 0}, "on_each_pair's_order": {"agree": 4, "disagree": 0, "too_close_to_tell": 6}}, "all methods": {"on_each_member's_sign": {"agree": 5, "disagree": 0}, "on_each_pair's_order": {"agree": 4, "disagree": 0, "too_close_to_tell": 6}}, "HSE06-D3(BJ) against r²SCAN+rVV10": {"on_each_member's_sign": {"agree": 5, "disagree": 0}, "on_each_pair's_order": {"agree": 6, "disagree": 0, "too_close_to_tell": 4}, "mean_difference": -0.118, "mean_absolute_difference_as_percent_of_the_mean_size": 9.9, "mean_absolute_difference_in_changes_between_members_as_percent_of_their_mean_size": 22.7}, "rev-vdW-DF2 against r²SCAN+rVV10": {"on_each_member's_sign": {"agree": 5, "disagree": 0}, "on_each_pair's_order": {"agree": 4, "disagree": 0, "too_close_to_tell": 6}, "mean_difference": -0.158, "mean_absolute_difference_as_percent_of_the_mean_size": 13.3, "mean_absolute_difference_in_changes_between_members_as_percent_of_their_mean_size": 27.3}, "ωB97M-V against r²SCAN+rVV10": {"on_each_member's_sign": {"agree": 5, "disagree": 0}, "on_each_pair's_order": {"agree": 6, "disagree": 0, "too_close_to_tell": 4}, "mean_difference": -0.038, "mean_absolute_difference_as_percent_of_the_mean_size": 3.2, "mean_absolute_difference_in_changes_between_members_as_percent_of_their_mean_size": 22.7}, "RPBE against r²SCAN+rVV10": {"on_each_member's_sign": {"agree": 5, "disagree": 0}, "on_each_pair's_order": {"agree": 4, "disagree": 0, "too_close_to_tell": 6}, "mean_difference": -0.31, "mean_absolute_difference_as_percent_of_the_mean_size": 26.1, "mean_absolute_difference_in_changes_between_members_as_percent_of_their_mean_size": 72.7}}}, {"quantity": "the energy of the whole removal from this site by that reagent, in eV", "methods_and_checks": ["A model of a step in thermal atomic layer etching. Materials and reagents are varied systematically, so this pair needn't be a known or workable etch. Each value is the energy of its equation's right side less the left, so a large positive one is a very unfavourable step. What isn't in square brackets is a gas. Each gas is the one written molecule, though some would condense or form dimers, as those of Al and Ga do strongly. Plane-wave PAW DFT, with no zero-point terms. Learned potentials proposed the structures, r²SCAN+rVV10 converged them, and any other method is a single point on those. RPBE has no dispersion term, so can put a state that dispersion binds, as it does a large adsorbed molecule, far too high. This sort missed our check against the temperatures at which chlorosilanes and TiCl₄ begin to etch fluoride powders, which tests only an order. Over 17 cases, the energy of an atom's whole removal from one flat face in r²SCAN+rVV10 put 28 of 38 like pairs (74%) in the measured order, where the mark was 75% and chance gives 50%. Those cases rest on seven slabs, and no other ligand or sort of surface was tested. With two or more ligands on the atom, one search alone can miss a far lower form. "], "members": [{"member": "amorphous AlF₃", "note": "[surface] + 2 SiH₄ → [vacancy] + AlH₂F + 2 SiH₃F. Its own record lists a doubt.", "r²SCAN+rVV10": 5.54, "HSE06-D3(BJ)": 5.04, "rev-vdW-DF2": 4.77, "RPBE": 3.57, "ωB97M-V": 5.25}, {"member": "α-AlF₃(01-12) at its fivefold site", "note": "[surface] + 2 SiH₄ → [vacancy] + AlH₂F + 2 SiH₃F. In r²SCAN+rVV10 the vacancy can heal by 0.7 eV.", "r²SCAN+rVV10": 6.85, "HSE06-D3(BJ)": 6.34, "rev-vdW-DF2": 5.84, "RPBE": 4.38, "ωB97M-V": 6.52}, {"member": "α-AlF₃(01-12) at its sixfold site", "note": "[surface] + 2 SiH₄ → [vacancy] + AlH₂F + 2 SiH₃F. In r²SCAN+rVV10 the vacancy can heal by 0.8 eV.", "r²SCAN+rVV10": 6.91, "HSE06-D3(BJ)": 6.41, "rev-vdW-DF2": 5.9, "RPBE": 4.46, "ωB97M-V": 6.58}, {"member": "α-AlF₃(01-12) with one added AlF₃ unit", "note": "[surface] + 2 SiH₄ → [vacancy] + AlH₂F + 2 SiH₃F.", "r²SCAN+rVV10": 4.67, "HSE06-D3(BJ)": 4.3, "rev-vdW-DF2": 3.94, "RPBE": 2.96, "ωB97M-V": 4.37}, {"member": "α-AlF₃(11-20)", "note": "[surface] + 2 SiH₄ → [vacancy] + AlH₂F + 2 SiH₃F. In r²SCAN+rVV10 the vacancy can heal by 0.9 eV.", "r²SCAN+rVV10": 5.43, "HSE06-D3(BJ)": 5.02, "rev-vdW-DF2": 4.61, "RPBE": 3.38, "ωB97M-V": 5.11}], "agreement": {"margin": 0.03, "all methods but RPBE": {"on_each_member's_sign": {"agree": 5, "disagree": 0}, "on_each_pair's_order": {"agree": 9, "disagree": 0, "too_close_to_tell": 1}}, "all methods": {"on_each_member's_sign": {"agree": 5, "disagree": 0}, "on_each_pair's_order": {"agree": 9, "disagree": 0, "too_close_to_tell": 1}}, "HSE06-D3(BJ) against r²SCAN+rVV10": {"on_each_member's_sign": {"agree": 5, "disagree": 0}, "on_each_pair's_order": {"agree": 9, "disagree": 0, "too_close_to_tell": 1}, "mean_difference": -0.458, "mean_absolute_difference_as_percent_of_the_mean_size": 7.8, "mean_absolute_difference_in_changes_between_members_as_percent_of_their_mean_size": 6.3}, "rev-vdW-DF2 against r²SCAN+rVV10": {"on_each_member's_sign": {"agree": 5, "disagree": 0}, "on_each_pair's_order": {"agree": 10, "disagree": 0}, "mean_difference": -0.868, "mean_absolute_difference_as_percent_of_the_mean_size": 14.8, "mean_absolute_difference_in_changes_between_members_as_percent_of_their_mean_size": 13.6}, "ωB97M-V against r²SCAN+rVV10": {"on_each_member's_sign": {"agree": 5, "disagree": 0}, "on_each_pair's_order": {"agree": 10, "disagree": 0}, "mean_difference": -0.314, "mean_absolute_difference_as_percent_of_the_mean_size": 5.3, "mean_absolute_difference_in_changes_between_members_as_percent_of_their_mean_size": 1.9}, "RPBE against r²SCAN+rVV10": {"on_each_member's_sign": {"agree": 5, "disagree": 0}, "on_each_pair's_order": {"agree": 10, "disagree": 0}, "mean_difference": -2.13, "mean_absolute_difference_as_percent_of_the_mean_size": 36.2, "mean_absolute_difference_in_changes_between_members_as_percent_of_their_mean_size": 33.9}}}]}